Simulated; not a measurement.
{"formula": "Ba2GaUO6", "space_group": "Fm-3m", "property": "Bader charges", "method": {"name": "r²SCAN+U (U = 1 eV on uranium), with Bader's analysis of the density", "program": "our DFT code", "known_error": "In our tests on over 100 crystals, our DFT code's and VASP's mean charges of an element differed by 0.01 e in the median, and by about 0.3 e at most, in perchlorates, where our DFT code's match a calculation with all the electrons."}, "notes": ["A Bader charge is not an oxidation state: in a salt it's usually smaller, and in an alloy it also counts how the atoms share the space.", "Our own script averages the atoms' charges, and gives any maximum of the density on a bond between two like atoms of a non-metal or metalloid to those atoms.", "The values leave out spin–orbit coupling.", "The remaining notes are on the crystal's structure and ground state.", "The ground state's moments on uranium are the spins alone, without the orbital moments that spin–orbit coupling brings. The real moments on uranium, and their order, may be quite different, or they may vanish.", "In our tests on UO₂, CeO₂ and CeF₃, the gap in r²SCAN+U was about 1 to 3 eV too narrow (against the measured gaps in Chen and Kaltsoyannis, J. Phys. Chem. C 126, 11426, 2022; Lukens et al., Chemical Science, 2023; and Itoh et al., Journal of Luminescence, 2009).", "With spin–orbit coupling a gap in r²SCAN+U is usually too narrow, so it needn't be nearer the real one than the gap without.", "r²SCAN+U can choose the wrong magnetic order, or give one to a crystal that really has none."], "structure": {"cell": {"a": 8.33}, "sites": [["Ba", "8c", 0.25, 0.25, 0.25], ["Ga", "4a", 0, 0, 0], ["U", "4b", 0.5, 0.5, 0.5], ["O", "24e", 0.2421, 0, 0]], "relaxed_in": "r²SCAN+U (U = 1 eV on uranium)", "starting_structure": "a calculated one from the Alexandria database"}, "values": {"mean_charges_e": {"Ba": 1.58, "Ga": 1.99, "U": 2.73, "O": -1.31}, "mean_basin_volumes_Å3": {"Ba": 22.1, "Ga": 7.2, "U": 14.5, "O": 13.1}}, "ground_state": {"method": "r²SCAN+U", "program": "our DFT code", "energy_above_hull_meV_per_atom": 0, "magnetic_order": "antiferromagnetic"}, "run_times": {"this_property": ["Our DFT code, r²SCAN+U single point with Bader charges (20 atoms, 256 k-points, spin-polarised): 38 s on 16 vCPUs (Intel Xeon)."]}}